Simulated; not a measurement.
{"formula": "AgZnInSe3", "space_group": "Cm", "property": "point defect", "of": {"defect": "Ag vacancy"}, "method": {"name": "HSE06 supercell at one k-point, with the atoms held where r²SCAN+rVV10 left them after a search in PBEsol, and corrected for its size", "program": "VASP 6.6.1, with our DFT code for the band gap and the permittivities, and pydefect 0.10.1 for the correction", "known_error": "This sort of defect wasn't checked systematically, but donors' levels deeper than 0.1 eV were 0.3 eV from measured ones on average, and anion vacancies' 0.5 eV."}, "notes": ["Charges from +1 to −1 were calculated, in a supercell of 48 atoms whose images lie 10.2 Å apart. There, at one mean-value k-point, away from Γ, VASP relaxed seven defect structures with PBEsol, and then, with r²SCAN+rVV10, the best at each charge that the defect held. A relaxation stops, often at its first step in the second functional, once it is predicted to gain under 4 meV more in the first or 8 meV in the second, and that gain is counted. One that runs out of steps may have up to 50 meV left. The size correction (after Kumagai and Oba) uses a static permittivity of 9.7 to 10.5 by axis, from our DFT code's perturbation theory with r²SCAN. That functional gives this crystal a direct gap of only 0.42 eV, so the permittivity is a rough one, from a coarse k-mesh that avoids the points of high symmetry.", "The remaining notes are on the crystal's structure and ground state.", "r²SCAN+rVV10 puts Cu's and Ag's filled d levels too high, so such a compound's gap is typically 0.6 to 1.1 eV too narrow, and can close."], "caution": "Some of these results are doubtful; see the notes after them.", "values": {"host_band_gap_eV": 0.95, "stable_charges": [0, -1], "further_charges_may_be_stable": true, "transition_levels": [{"charges": "0/-1", "above_valence_band_eV": null, "below_conduction_band_eV": null}]}, "structure": {"cell": {"a": 13.861, "b": 4.132, "c": 5.985, "beta": 115.6}, "sites": [["Ag", "2a", 0, 0, 0], ["Zn", "2a", 0.3405, 0, 0.3465], ["In", "2a", 0.6696, 0, 0.6629], ["Se", "2a", 0.1792, 0, 0.9424], ["Se", "2a", 0.496, 0, 0.2661], ["Se", "2a", 0.8344, 0, 0.5642]], "relaxed_in": "r²SCAN+rVV10", "starting_structure": "a calculated one, made by putting other elements into a structure from the Materials Project or the Crystallography Open Database and relaxing it with the learned potential PET-OMat"}, "ground_state": {"method": "r²SCAN+rVV10", "program": "our DFT code", "energy_above_hull_meV_per_atom": 18, "magnetic_order": "none"}, "notes_on_the_results": {"notes": ["VASP then ran HSE06 on two of the defect's structures and on the perfect cell, with the atoms held. Those are the states that were stable in r²SCAN or might become so, and the hybrid hasn't tested any other charge. The valence-band top is the perfect cell's highest level, moved by r²SCAN's step from its k-point to the true top, and the gap of 1.0 eV is HSE06's by our DFT code.", "As the Fermi level rises through the gap, the defect's charge goes from 0 to −1. (0/−1) isn't settled: at a charge of 0, the search for a trapped hole found only one that has at most a quarter of its orbital on any one atom, and whose depth this method can't give. It isn't known whether the defect can turn positive.", "Counting from the valence-band top, the study from r²SCAN+rVV10's energies, in the same gap, has (0/−1) not settled.", "At a charge of −1, its 4 nearest Se (at first 2.62 to 2.65 Å away) move about 0.2 Å inwards.", "These further numbers aren't settled. By HSE06's own states, at 0 and −1, (0/−1) lies 0.10 eV inside the valence band."]}, "run_times": {"this_property": ["Our DFT code, r²SCAN single point, 2 runs (6 atoms): 14 s (64 k-points) and 22 s (243 k-points) on 4 vCPUs (AMD EPYC).", "Our DFT code, r²SCAN single point with band energies (6 atoms, 144 k-points, bands at 283 k-points): 15 s on 16 vCPUs (AMD EPYC).", "Our DFT code, r²SCAN single point with band energies, 2 runs (6 atoms): 9 s (135 k-points, bands at 4 k-points) and 14 s (144 k-points, bands at 10 k-points) on 4 vCPUs (AMD EPYC).", "Our DFT code, HSE06 single point with band energies (6 atoms, 135 k-points, bands at 1 k-point): 85 s on 16 vCPUs (AMD EPYC).", "Our DFT code, HSE06 single point (6 atoms, 135 k-points): 72 s on 16 vCPUs (AMD EPYC).", "Our DFT code, r²SCAN DFPT permittivity and Born charges with their ground state (6 atoms, 48 k-points): 2.8 min on 4 vCPUs (AMD EPYC).", "Our DFT code, r²SCAN DFPT Γ-point phonons with their ground state (6 atoms, 48 k-points): 4.2 min on 16 vCPUs (AMD EPYC).", "pydefect, finite-size charge corrections, 13 runs: 2 to 3 s each on 4 vCPUs, summing to 30 s.", "Its runs, timed or not, include those on the perfect crystal, and the semilocal search for the defect's structures."]}}